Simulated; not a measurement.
{"formula": "Ni3Sn4", "space_group": "C2/m", "property": "the elastic constants, and the bulk, shear and Young's moduli", "method": {"name": "small strains, starting from the crystal as relaxed in PBE", "program": "our DFT code", "run_in": "PBE", "as_run": ["Our DFT code strained the relaxed crystal, in PBE."], "in_general": "The cell is strained slightly along each independent direction, its atoms are relaxed, and the elastic constants are read from the stresses, in the ground state's own method and magnetic order. The moduli are Hill's means for a dense polycrystal at 0 K. They say how a perfect crystal gives at first, and nothing of when it yields or breaks. Our DFT code, VASP or ABINIT gives the forces and stresses, and our own scripts fit the constants to them. Outside our DFT code they also relax the atoms, and they correct VASP's stress for its cutoff."}, "notes": ["Our DFT code strained the relaxed crystal, in PBE."], "structure": {"cell": {"a": 12.306, "b": 4.099, "c": 5.272, "beta": 105.06}, "sites": [["Ni", "2a", 0, 0, 0], ["Ni", "4i", 0.216, 0, 0.3363], ["Sn", "4i", 0.1716, 0, 0.8121], ["Sn", "4i", 0.4277, 0, 0.6874]], "relaxed_in": "PBE", "starting_structure": "a measured one from the Crystallography Open Database"}, "values": {"bulk_modulus_in_GPa": 99, "shear_modulus_in_GPa": 48, "Young's_modulus_in_GPa": 123}, "notes_on_the_results": {"notes": ["Elastic constants in GPa (atoms relaxed under strains of about 2%, x along a and y in the plane of a and b): C₁₁ = 175, C₁₂ = 64.2, C₁₃ = 60.9, C₂₂ = 151, C₂₃ = 79.3, C₃₃ = 162, C₄₄ = 60.2, C₅₅ = 48.2, C₆₆ = 45.1, C₁₅ = −22.6, C₂₅ = 6.4, C₃₅ = −5.6, C₄₆ = 8.9.", "A polycrystal, by Hill's mean: bulk modulus 99.0 GPa, shear modulus 47.7 GPa, Young's modulus 123 GPa, Poisson's ratio 0.29."]}, "run_times": {"this_calculation": ["Our DFT code, PBE relaxation in a fixed cell for the elastic constants, 8 runs (7 atoms, 3,757 k-points): from 84 s to 8.0 min (both of those: 5 steps) on 16 vCPUs, summing to 25 min."]}}